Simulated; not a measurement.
{"formula": "BaZn2GeSi", "space_group": "I4mm", "property": "relaxed structure and formation energy", "method": {"name": "r²SCAN", "program": "dft", "known_error": "On alloys and other crystals with few anions or none in our tests, it missed measured formation enthalpies by 0.05 eV per atom and volumes by 1.5% on average. Its competing phases and elements may have used one too. Put on one zero, their energies agreed within 0.13 meV per atom in nine of ten, but about one magnetic run in fifty ended in another state."}, "notes": ["A learned potential took the relaxation's first steps, and DFT finished it. No distortion of lower symmetry was looked for, except any that an order of spins or orbitals brings, so the crystal may be unstable against one.", "The hull is built from a list of measured and predicted phases of these elements, in the same method. Most of those were relaxed by a learned potential and then loosely by DFT, which in a few left the potential's cell as it was.", "The states at the Fermi level are averaged over about 0.1 eV.", "Our list of phases has no other structure of this formula, so none was compared."], "structure": {"cell": {"a": 4.519, "c": 10.277}, "sites": [["Ba", "2a", 0, 0, 0], ["Zn", "4b", 0, 0.5, 0.2488], ["Ge", "2a", 0, 0, 0.3817], ["Si", "2a", 0, 0, 0.6261]], "relaxed_in": "r²SCAN", "before_relaxation": {"source": "a calculated one from the Open Quantum Materials Database", "space_group": "I4mm", "cell": {"a": 4.549, "c": 10.381}, "sites": [["Ba", "2a", 0, 0, 0], ["Zn", "4b", 0, 0.5, 0.2471], ["Ge", "2a", 0, 0, 0.381], ["Si", "2a", 0, 0, 0.6248]]}}, "values": {"formation_energy_eV_per_atom": -0.397, "energy_above_hull_meV_per_atom": 2, "cohesive_energy_eV_per_atom": 3.1, "band_gap_eV": 0.0, "states_at_fermi_level_per_eV_per_atom": 0.16, "unenhanced_sommerfeld_coefficient_mJ_per_K2_per_mol_of_atoms": 0.38, "density_g_per_cm3": 5.84, "volume_Å3_per_atom": 20.98, "magnetic_order": "none", "dimensions_of_bonding": 3, "is_polar": true, "nearest_neighbours_Å": {"Ge–Si": 2.51, "Zn–Si": 2.59, "Ba–Zn": 3.41}, "neighbours": {"Ba": "8 Zn (4 at 3.41 and 4 at 3.43 Å), 4 Ge at 3.42 Å and 4 Si at 3.45 Å [1 more Si at 3.84 Å]", "Zn": "2 Si at 2.59 Å, 2 Ge at 2.64 Å, 4 Zn at 3.20 Å and 4 Ba (2 at 3.41 and 2 at 3.43 Å)", "Ge": "1 Si at 2.51 Å, 4 Zn at 2.64 Å and 4 Ba at 3.42 Å [1 more Ba at 3.92 Å]", "Si": "1 Ge at 2.51 Å, 4 Zn at 2.59 Å and 4 Ba at 3.45 Å [1 more Ba at 3.84 Å]"}, "lowest_mixture_of_other_formulas": [{"formula": "BaZn2Ge2", "space_group": "I4/mmm", "share_of_atoms": 0.5, "formation_energy_eV_per_atom": -0.446, "structure_is_from": "the Materials Project"}, {"formula": "BaZn2Si2", "space_group": "I4/mmm", "share_of_atoms": 0.5, "formation_energy_eV_per_atom": -0.352, "structure_is_from": "the Materials Project"}], "energy_above_that_mixture_meV_per_atom": 2}, "notes_on_the_results": {"notes": ["The formation energy is relative to bcc Ba, hcp Zn, diamond Ge and diamond Si.", "No lower state came from starting with parallel spins.", "Its electrons could fill whole bands, but these overlap the next by at least 1.19 eV."]}, "run_times": {"relaxation_and_ground_state": ["The learned potential PET-MAD, first guess at the structure, which DFT may not use (5 atoms): 13 s on 4 vCPUs (AMD EPYC).", "r²SCAN single point, 5 runs (5 atoms): from 12 s (75 k-points, spin-polarised) to 20 s (864 k-points) on 4 vCPUs (AMD EPYC), summing to 74 s.", "r²SCAN relaxation, 2 runs (5 atoms, 5 steps): 18 s (400 k-points) and 26 s (864 k-points) on 4 vCPUs (AMD EPYC).", "r²SCAN single point with band energies (5 atoms, 432 k-points, bands at 199 k-points): 27 s on 4 vCPUs (AMD EPYC).", "Together these used 11 vCPU-minutes."]}}